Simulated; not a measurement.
{"formula": "Cd12Ge17B8O58", "space_group": "P-4", "property": "relaxed structure and ground state", "method": {"name": "revPBE+D3", "program": "dft", "in_general": "The crystal is relaxed with density functional theory in a plane-wave PAW code, using revPBE+D3, with spin. That is revPBE, a GGA functional, with the D3(BJ) correction for dispersion forces. DFT starts from a learned potential's guess (PET-MAD or PET-OMat) where that lies near the starting structure, and from the starting structure too where the guess goes far. A few collinear magnetic orders are tried wherever a moment survives, and the relaxation keeps the starting symmetry unless such an order lowers it. All this is at 0 K, for perfectly ordered crystals, without zero-point energy, spin–orbit coupling or a Hubbard U."}, "structure": {"cell": {"a": 15.069, "c": 4.739}, "sites": [["Cd", "4h", 0.0099, 0.325, 0.4845], ["Cd", "4h", 0.1072, 0.8535, 0.4897], ["Cd", "4h", 0.2466, 0.6395, 0.497], ["Ge", "1a", 0, 0, 0], ["Ge", "4h", 0.1038, 0.5144, 1.0017], ["Ge", "4h", 0.191, 0.2835, 0.0013], ["Ge", "4h", 0.2166, 0.4237, 0.4998], ["Ge", "4h", 0.3557, 0.4634, 0.9937], ["B", "4h", 0.0272, 0.1848, 0.9613], ["B", "4h", 0.1184, 0.7086, 0.9747], ["O", "2g", 0, 0.5, 0.1867], ["O", "4h", 0.0226, 0.0954, 0.7974], ["O", "4h", 0.0348, 0.1785, 0.2564], ["O", "4h", 0.0513, 0.7679, 0.8503], ["O", "4h", 0.1003, 0.6193, 0.8312], ["O", "4h", 0.1058, 0.2285, 0.8126], ["O", "4h", 0.1115, 0.4332, 0.731], ["O", "4h", 0.1221, 0.7072, 0.2741], ["O", "4h", 0.1418, 0.3503, 0.2673], ["O", "4h", 0.187, 0.5214, 0.2677], ["O", "4h", 0.2052, 0.7379, 0.8347], ["O", "4h", 0.2575, 0.3298, 0.7298], ["O", "4h", 0.2809, 0.5052, 0.7303], ["O", "4h", 0.3134, 0.3936, 0.264], ["O", "4h", 0.4004, 0.5582, 0.1729]], "relaxed_in": "revPBE+D3", "starting_structure": "a measured one from the Crystallography Open Database", "before_relaxation": {"space_group": "P-4", "cell": {"a": 14.928, "c": 4.697}, "sites": [["Cd", "4h", 0.0108, 0.3253, 0.4838], ["Cd", "4h", 0.1064, 0.8537, 0.4898], ["Cd", "4h", 0.2461, 0.6383, 0.4972], ["Ge", "1a", 0, 0, 0], ["Ge", "4h", 0.1045, 0.5136, 0.9999], ["Ge", "4h", 0.192, 0.2827, 0.0009], ["Ge", "4h", 0.2168, 0.4223, 0.4981], ["Ge", "4h", 0.3553, 0.4624, 0.9927], ["B", "4h", 0.0276, 0.1849, 0.9626], ["B", "4h", 0.118, 0.7074, 0.9736], ["O", "2g", 0, 0.5, 0.1767], ["O", "4h", 0.0213, 0.0948, 0.7983], ["O", "4h", 0.0342, 0.1784, 0.2575], ["O", "4h", 0.0495, 0.7655, 0.8474], ["O", "4h", 0.1024, 0.6172, 0.8295], ["O", "4h", 0.1074, 0.2267, 0.8151], ["O", "4h", 0.1132, 0.4326, 0.7297], ["O", "4h", 0.1213, 0.706, 0.2741], ["O", "4h", 0.1432, 0.3491, 0.2665], ["O", "4h", 0.1862, 0.5193, 0.2697], ["O", "4h", 0.2052, 0.7373, 0.8346], ["O", "4h", 0.257, 0.3288, 0.7271], ["O", "4h", 0.2814, 0.5031, 0.7265], ["O", "4h", 0.3128, 0.394, 0.2634], ["O", "4h", 0.3988, 0.5584, 0.1622]]}}, "values": {"volume_Å3_per_atom": 11.33, "density_g_per_cm3": 5.55, "formation_energy_eV_per_atom": -1.647, "band_gap_eV": 2.0, "least_direct_gap_eV": 2.19, "magnetic_order": "none"}, "measured": ["The calculation began from the structure of COD 4326212 (Xu et al., Inorganic Chemistry, 2011, doi:10.1021/ic2008254)."], "notes_on_the_results": {"notes": ["Relaxed Cd₁₂Ge₁₇B₈O₅₈: space group P-4, 95 atoms in the primitive cell, 11.33 Å³ per atom, 5.55 g/cm³", "Neighbours: Cd1 has 8 O (7 at 2.27 to 2.57 and 1 at 2.99 Å) [1 more O at 3.44 Å]. Cd2 has 8 O at 2.30 to 2.81 Å. Cd3 has 7 O at 2.27 to 2.73 Å [1 more O at 3.04 Å]. Ge1, Ge2 and Ge3 have 4 O at 1.76 to 1.81 Å [GeO₄ tetrahedron, angles 103 to 122°]. Ge4 has 6 O (3 at 1.89, 1 at 1.91 and 2 at 1.93 Å) [GeO₆ octahedron, angles 84 to 96°]. Ge5 has 4 O (1 at 1.78, 2 at 1.79 and 1 at 1.80 Å) [GeO₄ tetrahedron, angles 105 to 119°]. B1 and B2 have 4 O at 1.41 to 1.56 Å. O1 has 2 Ge at 1.81 Å (122° apart) and 2 Cd at 2.99 Å. O2, O5 and O6 have 1 B at 1.53 to 1.56 Å, 1 Ge at 1.76 to 1.78 Å (B–O–Ge 116 to 125°) and 2 Cd at 2.32 to 2.73 Å. O3 and O8 have 1 B at 1.41 to 1.42 Å and 3 Cd at 2.28 to 2.49 Å. O4 has 2 B at 1.47 and 1.48 Å (134° apart) and 2 Cd at 2.30 and 2.41 Å. O7, O9, O10, O12 and O13 have 2 Ge at 1.77 to 1.93 Å (119 to 122° apart) and 1 Cd at 2.27 to 2.52 Å. O11 has 1 B at 1.53 Å, 1 Ge at 1.77 Å (B–O–Ge 124°) and 2 Cd at 2.27 and 2.81 Å. O14 has 2 Ge at 1.78 and 1.89 Å (124° apart) and 1 Cd at 2.59 Å. O15 has 2 Ge at 1.79 Å (125° apart). The shortest Cd–B distance is 3.03 Å, Ge–Ge 3.16 Å, Cd–Cd 3.22 Å and Cd–Ge 3.28 Å.", "Formation energy: −1.647 eV per atom, from hcp Cd (space group P6_3/mmc), Ge (space group Fd-3m), α-rhombohedral B (space group R-3m) and O₂ molecules.", "Magnetism: no moments survive from a start with parallel spins.", "Band gap (revPBE+D3): 2.00 eV, indirect, from Z to Γ. The least direct gap is 2.19 eV, at Γ."]}, "run_times": {"this_calculation": ["The learned potential PET-MAD, first guess at the structure, which DFT may not use (95 atoms): 30 s on 4 vCPUs (Intel Xeon).", "revPBE+D3 single point, 2 runs (95 atoms): 45 s (40 k-points) and 71 s (12 k-points, spin-polarised) on 16 vCPUs.", "revPBE+D3 relaxation (95 atoms, 12 k-points, 7 steps): 96 s on 16 vCPUs (AMD EPYC).", "revPBE+D3 single point with band energies, 3 runs (95 atoms, 12 k-points): from 62 s (bands at 19 k-points) to 2.6 min (bands at 54 k-points) on 16 vCPUs, summing to 5.2 min.", "s-dftd3, D3 dispersion energies at several volumes (95 atoms): 1 s on 4 vCPUs (Intel Xeon).", "Together these used 2.4 vCPU-hours."]}}